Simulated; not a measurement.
{"property": "adsorption energy beyond DFT", "adsorbate": "HfCl4", "adsorbate_name": "hafnium tetrachloride", "adsorbate_formula": "Cl4Hf", "surface": "bare Ir(111)", "series": ["Adsorption of compounds of Hf on bare Ir(111), changing the ligands", "Adsorption of the compounds MCl4 on bare Ir(111), changing the central atom M", "Adsorption of HfCl4 on the close-packed faces of bare metals, changing the metal"], "definition": "The energy of the slab with one adsorbate, less those of the relaxed clean slab and the free adsorbate, so that a negative one means binding. It has no zero-point, thermal or spin–orbit term.", "slab": "The slab was cut from the bulk crystal, with 4 atomic layers. The lowest 2 are held at the bulk's places. Its cell has 64 Ir, and one adsorbate on one side, which is 0.98 per nm².", "structures": "A value beyond DFT is from single points on r²SCAN+rVV10's lattice and structures, and not at its own minimum. The structure with the adsorbate is the lowest found in which it stays whole, from poses that learned potentials proposed. Its Hf is bonded to 2 Ir of the surface; 3 of its Cl are each bonded to 1 Ir of the surface.", "methods": {"RPA": "Exact exchange and the RPA's correlation on PBEsol's orbitals, with PAW, cutoffs of 570 eV for the orbitals and 200 eV for the response, and the DFT code's own corrections for that cutoff and for the mesh. It takes the whole slab, without spin, in a cell 24 Å high, with a shifted 2×2 mesh, and the free adsorbate in a box. The slab has Fermi–Dirac smearing of 0.1 eV.", "the functionals": "Plane-wave PAW DFT, with a dipole correction and Gaussian smearing of 0.2 eV, extrapolated to none. r²SCAN+rVV10 relaxed the slabs at a cutoff of 570 eV with a shifted 2×2 mesh, and their energies are single points with a shifted 3×3 mesh. rev-vdW-DF2 and vdW-DF2 each relaxed the lowest structure and its references again, with no search of its own (so a looser form may be lower in it) and with the slab scaled to its own lattice, at 510 eV (570 for vdW-DF2). The free adsorbate is in a box, at Γ with 0.01 eV of smearing. The DFT code's cutoffs are the middle of a smooth edge, and its single points have its search for lower electronic states. The slab's runs have no spin."}, "known_errors": {"beyond DFT": "This sort of face and adsorbate is unchecked against measurements. Against 16 measured energies of NH₃ and small organic molecules on Cu, Ag, Au and Pt, RPA erred by 0.12 eV (18%) on average, and missed our marks for changes between like cases; r²SCAN+rVV10 erred by 0.22 eV (31%) in the same cases. In tests of convergence alone, a finer mesh or a higher response cutoff moved the RPA by 0.01 eV (1%) on average.", "the functionals": "Against 16 measured energies of NH₃ and small organic molecules on Cu, Ag, Au and Pt, r²SCAN+rVV10 failed our check. It missed them by 0.22 eV on average (31% of their mean), always binding too strongly, and changes between like cases by 0.22 eV (42%). The other methods' errors in the energies were 11% in rev-vdW-DF2, 34% in vdW-DF2 and 55% in RPBE (4 cases). None of those adsorbates had Cl or Hf. Against the RPA on its own structures, on Cu, Ru, Mo and TiN, r²SCAN+rVV10 bound molecules more strongly by 0.42 eV on average (44%, in 38 cases), and atoms and radicals by 0.45 eV (12%, in 17). rev-vdW-DF2 did so by 21% and 13%. In 70 random cases, two searches that were at least as thorough as this one differed by over 0.05 eV in five (by up to 1.2 eV, or about 50%), and in a sixth only one of them found a minimum with the molecule whole. So a lower structure is missed in a few per cent or more. In 25 cases, 1.3 to 2 times the area moved the energy by 0.02 eV on average (1%), and 0.19 at most. On ten metallic faces two more held layers moved CO's and O's energies by 0.06 eV on average (2%), and by 0.13 at most. "}, "adsorption_energy_eV": {"RPA": -1.87, "r²SCAN+rVV10": -2.28, "rev-vdW-DF2": -1.83}, "structure": {"about": "In Å, from the slab's nearest atom, with z along the outward normal.", "cell_ang": [[10.844, 0.0, 0.0], [-5.422, 9.391, 0.0], [0.0, 0.0, 28.0]], "adsorbate": ["Hf -2.31 0.73 2.31", "Cl -4.31 2.25 2.44", "Cl -3.16 -0.73 3.92", "Cl 0.00 -0.23 2.44", "Cl -1.08 2.88 2.41"], "nearest_atoms_of_the_slab": ["Ir 0.00 0.00 0.00", "Ir -4.12 2.38 -0.01", "Ir -1.36 2.43 0.00", "Ir -2.78 -0.03 -0.06", "Ir -0.01 4.75 -0.12", "Ir 1.36 2.38 -0.11", "Ir -2.75 4.76 -0.11", "Ir 1.34 -2.34 -0.11", "Ir -6.83 2.37 -0.11", "Ir -5.47 0.00 -0.11", "Ir -1.40 -2.35 -0.11", "Ir 2.70 0.02 -0.10", "Ir -5.46 4.74 -0.10"]}, "run_times": ["the RPA on PBEsol's orbitals, in the DFT code, 2 runs (64 to 69 atoms): 188 to 200 s each on one H200.", "the RPA on PBEsol's orbitals, for the free adsorbate, in the DFT code (5 atoms): 23 s on one H100."]}